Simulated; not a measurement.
{"formula": "BaPdIO6", "space_group": "C2", "property": "a calculation that gave no result", "of": {"calculation": "magnetocrystalline anisotropy", "settings": {"functional": "r2SCAN", "self-consistent": false}}, "method": {"name": "magnetocrystalline anisotropy, for the crystal as relaxed in r²SCAN", "program": "dft"}, "notes": ["The remaining notes are on the crystal's structure and ground state.", "r²SCAN can choose the wrong magnetic order, or give one to a crystal that really has none."], "caution": "The crystal's structure or ground state is in some doubt; see the notes after the results.", "structure": {"cell": {"a": 5.409, "b": 9.101, "c": 5.732, "beta": 91.08}, "sites": [["Ba", "2a", 0, 0, 0], ["Pd", "2b", 0, 0.6725, 0.5], ["I", "2b", 0, 0.3394, 0.5], ["O", "4c", 0.1222, 0.4999, 0.6874], ["O", "4c", 0.1534, 0.2084, 0.7046], ["O", "4c", 0.2042, 0.8294, 0.677]], "relaxed_in": "r²SCAN", "starting_structure": "a calculated one from the Alexandria database"}, "ground_state": {"method": "r²SCAN", "program": "dft", "energy_above_hull_meV_per_atom": 20, "magnetic_order": "antiferromagnetic"}, "notes_on_the_results": {"notes": ["The anisotropy is not settled, since second variation couldn't be solved, and self-consistent runs alone aren't made for an order of so low a symmetry. The finest k-mesh has 60 points, with a smearing of 0.05 eV.", "The remaining notes are on the crystal's structure and ground state.", "Without a U, the gap in r²SCAN of a compound with moments on an open d shell can be several times too narrow."]}, "run_times": {"this_calculation": ["r²SCAN single point with force-theorem magnetic anisotropy, stopped by an error (18 atoms, 60 k-points, spin-polarised): 1.7 min on 16 vCPUs (Intel Xeon).", "r²SCAN single point (18 atoms, 60 k-points, spin-polarised): 28 s on 16 vCPUs (Intel Xeon).", "pymatgen, Ewald sums of magnetic dipoles: 1 s on 4 vCPUs (AMD EPYC).", "Together these used 34 vCPU-minutes."]}}